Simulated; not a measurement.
{"material": "amorphous Si₀.₉Ba₀.₁O₁.₆₃N₀.₁₈ on GaN", "family": "amorphous insulators on GaN and silicon carbide", "design": {"channel": "GaN", "host": "Si", "guest": "Ba", "share": 0.1, "nitrogen": 0.1}, "what": "one periodic stack of amorphous Si₀.₉Ba₀.₁O₁.₆₃N₀.₁₈ and GaN(0001), with two interfaces", "formula": "Ba4Ga120H18N128O77Si38", "method": "Quenched from the melt with the learned potential PET-MAD, and partly relaxed in r²SCAN with the channel's inner planes held. The barriers use this stack's line-up, HSE06 edges for the channel, and dielectric-dependent PBE0 edges for the vibrating glass. The channel is two mirrored halves, whose backs are capped with hydrogen and face each other across a gap.", "check_against_measurements": {"summary": "Barriers for holes were compared with 18 photoemission values from three groups, mostly of simple oxides on GaN. A change of insulator within one group's values was 0.63 eV off, against 1.03 eV for predicting no change, but among the metal oxides alone it was hardly better than predicting no change. Barriers for electrons failed the same check (1.6 eV off, no better than no change), and oxynitrides, the interface's own dipole and the other properties are unchecked.", "properties": {"barrier for holes": {"bar": "missed, with an error in a change of 0.63 eV, where 0.5 was allowed and predicting no change gives 1.03", "least_change_taken_as_resolved": "0.65 eV"}}, "failed": {"barrier for electrons": "an error in a change of 1.63 eV, against a bar of 0.50 and 1.60 for predicting no change"}}, "known_limit": "Against 12 measured cases on GaN and SiC, ten of this method's conduction edges were within about 0.8 eV, as often high as low. MgO's was about 3 eV too low, and that of an oxide of Al and Ti 1.5 eV too high. So a change in the barrier for electrons between insulators was no better than predicting none.", "caveats": ["By our own rule, a cell is partly crystallised if its cations' strongest Bragg peak is over half a perfect crystal's. Glassy ones have 0.15 to 0.4 of it, and some lie between.", "The hybrid's gaps of these glasses can miss those of real films by about 2 eV either way. Silica's is 9.9 eV against a measured 8.9 (Afanas'ev and Stesmans, 2000), and MgO's barriers on GaN are 2.3 eV for holes and 0.1 for electrons, against a measured 1.2 and 2.8 (Supardan and colleagues, 2019)."], "against_photoemission": "This very pair wasn't compared. In the check's SiO₂ on GaN, the barrier for holes is within 0.1 eV of the median of 2 series of measurements (whose values span 1.2 eV). Nitrogen moves the valence edge, and this design may miss by another amount.", "quench_ps": 13.8, "partly_crystallised": false, "strongest_bragg_peak_of_the_cations": 0.192, "barriers_ev": {"electrons": 3.496, "holes": 0.66}, "r2scan_gap_at_one_k_point_ev": 0.87, "largest_force_left_ev_angstrom": 0.098, "structure_from_learned_potential": {"lattice_angstrom": [[9.567, 5.524, 0.0], [-9.567, 5.524, 0.0], [0.0, 0.0, 47.896]], "sites_fractional": [["Ga", 0.9968, 0.4994, 0.5851], ["Ga", 0.1669, 0.8305, 0.5849], ["Ga", 0.9906, 0.9969, 0.588], ["Ga", 0.1616, 0.3308, 0.5851], ["Ga", 0.334, 0.6638, 0.5831], ["Ga", 0.3307, 0.1652, 0.5807], ["Ga", 0.4984, 0.5012, 0.5875], ["Ga", 0.6651, 0.8326, 0.5832], ["Ga", 0.5018, 0.0029, 0.5845], ["Ga", 0.6673, 0.3335, 0.5894], ["Ga", 0.8352, 0.6654, 0.5889], ["Ga", 0.8296, 0.1655, 0.5856], ["N", 0.1676, 0.6667, 0.5716], ["N", 0.3293, 0.9979, 0.5717], ["N", 0.1611, 0.1613, 0.5731], ["N", 0.3307, 0.4957, 0.572], ["N", 0.4959, 0.8327, 0.5715], ["N", 0.4976, 0.3339, 0.5737], ["N", 0.6678, 0.6636, 0.5734], ["N", 0.8325, 0.0012, 0.5708], ["N", 0.6662, 0.169, 0.572], ["N", 0.832, 0.5011, 0.5729], ["N", 0.0015, 0.8348, 0.5741], ["N", 0.9963, 0.3325, 0.5723], ["Ga", 0.1664, 0.6664, 0.531], ["Ga", 0.3327, 0.9987, 0.5307], ["Ga", 0.1643, 0.1652, 0.5315], ["Ga", 0.3334, 0.4989, 0.5314], ["Ga", 0.4998, 0.8337, 0.5309], ["Ga", 0.5019, 0.3351, 0.532], ["Ga", 0.6676, 0.6658, 0.5322], ["Ga", 0.8338, 0.0009, 0.5311], ["Ga", 0.6675, 0.1681, 0.5318], ["Ga", 0.8327, 0.5003, 0.5324], ["Ga", 0.9994, 0.8335, 0.5325], ["Ga", 0.9989, 0.333, 0.5316], ["N", 0.0, 0.5, 0.5182], ["N", 0.1667, 0.8333, 0.5182], ["N", 0.0, 0.0, 0.5182], ["N", 0.1667, 0.3333, 0.5182], ["N", 0.3333, 0.6667, 0.5182], ["N", 0.3333, 0.1667, 0.5182], ["N", 0.5, 0.5, 0.5182], ["N", 0.6667, 0.8333, 0.5182], ["N", 0.5, 0.0, 0.5182], ["N", 0.6667, 0.3333, 0.5182], ["N", 0.8333, 0.6667, 0.5182], ["N", 0.8333, 0.1667, 0.5182], ["Ga", 0.0, 0.5, 0.4773], ["Ga", 0.1667, 0.8333, 0.4773], ["Ga", 0.0, 0.0, 0.4773], ["Ga", 0.1667, 0.3333, 0.4773], ["Ga", 0.3333, 0.6667, 0.4773], ["Ga", 0.3333, 0.1667, 0.4773], ["Ga", 0.5, 0.5, 0.4773], ["Ga", 0.6667, 0.8333, 0.4773], ["Ga", 0.5, 0.0, 0.4773], ["Ga", 0.6667, 0.3333, 0.4773], ["Ga", 0.8333, 0.6667, 0.4773], ["Ga", 0.8333, 0.1667, 0.4773], ["N", 0.1667, 0.6667, 0.464], ["N", 0.3333, 1.0, 0.464], ["N", 0.1667, 0.1667, 0.464], ["N", 0.3333, 0.5, 0.464], ["N", 0.5, 0.8333, 0.464], ["N", 0.5, 0.3333, 0.464], ["N", 0.6667, 0.6667, 0.464], ["N", 0.8333, 1.0, 0.464], ["N", 0.6667, 0.1667, 0.464], ["N", 0.8333, 0.5, 0.464], ["N", 0.0, 0.8333, 0.464], ["N", 1.0, 0.3333, 0.464], ["Ga", 0.1667, 0.6667, 0.4231], ["Ga", 0.3333, 1.0, 0.4231], ["Ga", 0.1667, 0.1667, 0.4231], ["Ga", 0.3333, 0.5, 0.4231], ["Ga", 0.5, 0.8333, 0.4231], ["Ga", 0.5, 0.3333, 0.4231], ["Ga", 0.6667, 0.6667, 0.4231], ["Ga", 0.8333, 1.0, 0.4231], ["Ga", 0.6667, 0.1667, 0.4231], ["Ga", 0.8333, 0.5, 0.4231], ["Ga", 0.0, 0.8333, 0.4231], ["Ga", 1.0, 0.3333, 0.4231], ["N", 0.0, 0.5, 0.4098], ["N", 0.1667, 0.8333, 0.4098], ["N", 0.0, 0.0, 0.4098], ["N", 0.1667, 0.3333, 0.4098], ["N", 0.3333, 0.6667, 0.4098], ["N", 0.3333, 0.1667, 0.4098], ["N", 0.5, 0.5, 0.4098], ["N", 0.6667, 0.8333, 0.4098], ["N", 0.5, 0.0, 0.4098], ["N", 0.6667, 0.3333, 0.4098], ["N", 0.8333, 0.6667, 0.4098], ["N", 0.8333, 0.1667, 0.4098], ["Ga", 0.0, 0.5, 0.3689], ["Ga", 0.1667, 0.8333, 0.3689], ["Ga", 0.0, 0.0, 0.3689], ["Ga", 0.1667, 0.3333, 0.3689], ["Ga", 0.3333, 0.6667, 0.3689], ["Ga", 0.3333, 0.1667, 0.3689], ["Ga", 0.5, 0.5, 0.3689], ["Ga", 0.6667, 0.8333, 0.3689], ["Ga", 0.5, 0.0, 0.3689], ["Ga", 0.6667, 0.3333, 0.3689], ["Ga", 0.8333, 0.6667, 0.3689], ["Ga", 0.8333, 0.1667, 0.3689], ["N", 0.1667, 0.6667, 0.3555], ["N", 0.3333, 1.0, 0.3555], ["N", 0.1667, 0.1667, 0.3555], ["N", 0.3333, 0.5, 0.3555], ["N", 0.5, 0.8333, 0.3555], ["N", 0.5, 0.3333, 0.3555], ["N", 0.6667, 0.6667, 0.3555], ["N", 0.8333, 1.0, 0.3555], ["N", 0.6667, 0.1667, 0.3555], ["N", 0.8333, 0.5, 0.3555], ["N", 0.0, 0.8333, 0.3555], ["N", 1.0, 0.3333, 0.3555], ["H", 0.3333, 1.0, 0.3342], ["H", 0.1667, 0.1667, 0.3342], ["H", 0.3333, 0.5, 0.3342], ["H", 0.5, 0.8333, 0.3342], ["H", 0.6667, 0.6667, 0.3342], ["H", 0.6667, 0.1667, 0.3342], ["H", 0.8333, 0.5, 0.3342], ["H", 0.0, 0.8333, 0.3342], ["H", 1.0, 0.3333, 0.3342], ["Ga", 0.0061, 0.5082, 0.9965], ["Ga", 0.1653, 0.8367, 0.0032], ["Ga", 0.0017, 0.0096, 0.0028], ["Ga", 0.1717, 0.3389, 0.0066], ["Ga", 0.3449, 0.6768, 0.9976], ["Ga", 0.3378, 0.1703, 0.9973], ["Ga", 0.4964, 0.494, 0.9979], ["Ga", 0.6723, 0.843, 0.0036], ["Ga", 0.5109, 0.0088, 0.9983], ["Ga", 0.6687, 0.3329, 0.9996], ["Ga", 0.8321, 0.6698, 0.0028], ["Ga", 0.8362, 0.1711, 0.0012], ["N", 0.174, 0.6728, 0.012], ["N", 0.3357, 0.0014, 0.012], ["N", 0.1761, 0.1745, 0.0144], ["N", 0.3382, 0.5081, 0.013], ["N", 0.5035, 0.84, 0.0137], ["N", 0.5023, 0.3334, 0.013], ["N", 0.6627, 0.6641, 0.0125], ["N", 0.8404, 0.0107, 0.0165], ["N", 0.6705, 0.1716, 0.0154], ["N", 0.8385, 0.5057, 0.0117], ["N", 0.9984, 0.8363, 0.0141], ["N", 0.0066, 0.3442, 0.0129], ["Ga", 0.168, 0.6665, 0.0536], ["Ga", 0.3355, 0.0015, 0.0537], ["Ga", 0.1691, 0.1671, 0.0551], ["Ga", 0.336, 0.5031, 0.0544], ["Ga", 0.4995, 0.8348, 0.0541], ["Ga", 0.5003, 0.3328, 0.0535], ["Ga", 0.6651, 0.6653, 0.0543], ["Ga", 0.8343, 0.0021, 0.0558], ["Ga", 0.6665, 0.1668, 0.0547], ["Ga", 0.8338, 0.4993, 0.0537], ["Ga", 0.9999, 0.8337, 0.0554], ["Ga", 0.9991, 0.3346, 0.0545], ["N", 0.0, 0.5, 0.0676], ["N", 0.1667, 0.8333, 0.0676], ["N", 0.0, 0.0, 0.0676], ["N", 0.1667, 0.3333, 0.0676], ["N", 0.3333, 0.6667, 0.0676], ["N", 0.3333, 0.1667, 0.0676], ["N", 0.5, 0.5, 0.0676], ["N", 0.6667, 0.8333, 0.0676], ["N", 0.5, 0.0, 0.0676], ["N", 0.6667, 0.3333, 0.0676], ["N", 0.8333, 0.6667, 0.0676], ["N", 0.8333, 0.1667, 0.0676], ["Ga", 0.0, 0.5, 0.1084], ["Ga", 0.1667, 0.8333, 0.1084], ["Ga", 0.0, 0.0, 0.1084], ["Ga", 0.1667, 0.3333, 0.1084], ["Ga", 0.3333, 0.6667, 0.1084], ["Ga", 0.3333, 0.1667, 0.1084], ["Ga", 0.5, 0.5, 0.1084], ["Ga", 0.6667, 0.8333, 0.1084], ["Ga", 0.5, 0.0, 0.1084], ["Ga", 0.6667, 0.3333, 0.1084], ["Ga", 0.8333, 0.6667, 0.1084], ["Ga", 0.8333, 0.1667, 0.1084], ["N", 0.1667, 0.6667, 0.1218], ["N", 0.3333, 1.0, 0.1218], ["N", 0.1667, 0.1667, 0.1218], ["N", 0.3333, 0.5, 0.1218], ["N", 0.5, 0.8333, 0.1218], ["N", 0.5, 0.3333, 0.1218], ["N", 0.6667, 0.6667, 0.1218], ["N", 0.8333, 1.0, 0.1218], ["N", 0.6667, 0.1667, 0.1218], ["N", 0.8333, 0.5, 0.1218], ["N", 0.0, 0.8333, 0.1218], ["N", 1.0, 0.3333, 0.1218], ["Ga", 0.1667, 0.6667, 0.1627], ["Ga", 0.3333, 1.0, 0.1627], ["Ga", 0.1667, 0.1667, 0.1627], ["Ga", 0.3333, 0.5, 0.1627], ["Ga", 0.5, 0.8333, 0.1627], ["Ga", 0.5, 0.3333, 0.1627], ["Ga", 0.6667, 0.6667, 0.1627], ["Ga", 0.8333, 1.0, 0.1627], ["Ga", 0.6667, 0.1667, 0.1627], ["Ga", 0.8333, 0.5, 0.1627], ["Ga", 0.0, 0.8333, 0.1627], ["Ga", 1.0, 0.3333, 0.1627], ["N", 0.0, 0.5, 0.176], ["N", 0.1667, 0.8333, 0.176], ["N", 0.0, 0.0, 0.176], ["N", 0.1667, 0.3333, 0.176], ["N", 0.3333, 0.6667, 0.176], ["N", 0.3333, 0.1667, 0.176], ["N", 0.5, 0.5, 0.176], ["N", 0.6667, 0.8333, 0.176], ["N", 0.5, 0.0, 0.176], ["N", 0.6667, 0.3333, 0.176], ["N", 0.8333, 0.6667, 0.176], ["N", 0.8333, 0.1667, 0.176], ["Ga", 0.0, 0.5, 0.2169], ["Ga", 0.1667, 0.8333, 0.2169], ["Ga", 0.0, 0.0, 0.2169], ["Ga", 0.1667, 0.3333, 0.2169], ["Ga", 0.3333, 0.6667, 0.2169], ["Ga", 0.3333, 0.1667, 0.2169], ["Ga", 0.5, 0.5, 0.2169], ["Ga", 0.6667, 0.8333, 0.2169], ["Ga", 0.5, 0.0, 0.2169], ["Ga", 0.6667, 0.3333, 0.2169], ["Ga", 0.8333, 0.6667, 0.2169], ["Ga", 0.8333, 0.1667, 0.2169], ["N", 0.1667, 0.6667, 0.2303], ["N", 0.3333, 1.0, 0.2303], ["N", 0.1667, 0.1667, 0.2303], ["N", 0.3333, 0.5, 0.2303], ["N", 0.5, 0.8333, 0.2303], ["N", 0.5, 0.3333, 0.2303], ["N", 0.6667, 0.6667, 0.2303], ["N", 0.8333, 1.0, 0.2303], ["N", 0.6667, 0.1667, 0.2303], ["N", 0.8333, 0.5, 0.2303], ["N", 0.0, 0.8333, 0.2303], ["N", 1.0, 0.3333, 0.2303], ["H", 0.3333, 1.0, 0.2516], ["H", 0.1667, 0.1667, 0.2516], ["H", 0.3333, 0.5, 0.2516], ["H", 0.5, 0.8333, 0.2516], ["H", 0.6667, 0.6667, 0.2516], ["H", 0.6667, 0.1667, 0.2516], ["H", 0.8333, 0.5, 0.2516], ["H", 0.0, 0.8333, 0.2516], ["H", 1.0, 0.3333, 0.2516], ["Si", 0.877, 0.7255, 0.6574], ["O", 0.2455, 0.8481, 0.72], ["Si", 0.7399, 0.808, 0.9417], ["O", 0.0041, 0.6305, 0.7207], ["Si", 0.1661, 0.4924, 0.6829], ["O", 0.5731, 0.1375, 0.874], ["O", 0.9596, 0.2169, 0.7808], ["O", 0.7601, 0.6734, 0.8901], ["O", 0.0253, 0.7933, 0.9568], ["O", 0.0822, 0.2039, 0.8809], ["O", 0.8431, 0.2063, 0.9645], ["O", 0.1114, 0.1518, 0.6672], ["Si", 0.7265, 0.1753, 0.8852], ["O", 0.8745, 0.5652, 0.9227], ["O", 0.7479, 0.4321, 0.7245], ["Si", 0.3058, 0.1089, 0.9279], ["Si", 0.35, 0.9703, 0.6418], ["Ba", 0.1674, 0.5041, 0.8883], ["O", 0.8505, 0.5958, 0.6786], ["Si", 0.0256, 0.9341, 0.9424], ["O", 0.8144, 0.1387, 0.6241], ["O", 0.6352, 0.7845, 0.7108], ["O", 0.3128, 0.9047, 0.87], ["O", 0.6926, 0.6426, 0.8116], ["O", 0.0853, 0.8561, 0.7621], ["Ba", 0.0153, 0.7641, 0.8665], ["O", 0.4965, 0.7127, 0.665], ["Si", 0.6544, 0.922, 0.7772], ["O", 0.1694, 0.6602, 0.7601], ["O", 0.3086, 0.1339, 0.8676], ["O", 0.5767, 0.9729, 0.7558], ["N", 0.3269, 0.3917, 0.8581], ["Si", 0.816, 0.2137, 0.7893], ["Si", 0.3414, 0.9895, 0.7019], ["O", 0.5659, 0.0396, 0.962], ["O", 0.7265, 0.2436, 0.7661], ["Si", 0.8, 0.4094, 0.7558], ["N", 0.409, 0.9687, 0.673], ["O", 0.3952, 0.6958, 0.9608], ["O", 0.9989, 0.0096, 0.7919], ["Si", 0.8472, 0.5921, 0.7123], ["O", 0.0184, 0.868, 0.6678], ["O", 0.9354, 0.9834, 0.6249], ["O", 0.4794, 0.0326, 0.6207], ["Si", 0.4359, 0.4181, 0.9295], ["O", 0.1856, 0.2808, 0.808], ["N", 0.2833, 0.4547, 0.6671], ["Si", 0.5652, 0.6348, 0.7923], ["O", 0.4221, 0.5206, 0.8071], ["O", 0.8856, 0.8964, 0.9252], ["O", 0.1731, 0.6309, 0.6689], ["Si", 0.3838, 0.1309, 0.8051], ["O", 0.8067, 0.7015, 0.7264], ["Ba", 0.6087, 0.7621, 0.8658], ["O", 0.7319, 0.6582, 0.9484], ["O", 0.1432, 0.9994, 0.919], ["Si", 0.1487, 0.0279, 0.6669], ["O", 0.7453, 0.9687, 0.6673], ["Si", 0.3089, 0.8556, 0.9035], ["Si", 0.9072, 0.429, 0.8406], ["Si", 0.4783, 0.0446, 0.7565], ["O", 0.4297, 0.4228, 0.9633], ["O", 0.5863, 0.4454, 0.918], ["O", 0.6734, 0.3462, 0.6258], ["O", 0.4133, 0.2826, 0.8148], ["Si", 0.0754, 0.5509, 0.7362], ["O", 0.7211, 0.0506, 0.7995], ["Si", 0.442, 0.701, 0.9288], ["O", 0.0479, 0.5653, 0.9602], ["O", 0.7829, 0.0583, 0.8792], ["O", 0.8827, 0.688, 0.6256], ["O", 0.6587, 0.8577, 0.6201], ["Si", 0.6967, 0.7461, 0.7378], ["O", 0.6773, 0.3163, 0.9622], ["Si", 0.9366, 0.1752, 0.8646], ["O", 0.3322, 0.1292, 0.9607], ["Si", 0.1775, 0.6504, 0.6356], ["O", 0.4756, 0.1617, 0.7771], ["O", 0.0321, 0.3415, 0.6722], ["O", 0.7237, 0.1998, 0.9179], ["Si", 0.4131, 0.0688, 0.8615], ["O", 0.3962, 0.5369, 0.919], ["O", 0.9642, 0.7678, 0.8109], ["Si", 0.0284, 0.1598, 0.8031], ["O", 0.3161, 0.6383, 0.6241], ["Ba", 0.7003, 0.2291, 0.6634], ["O", 0.0621, 0.5502, 0.847], ["O", 0.2398, 0.055, 0.6953], ["Si", 0.4052, 0.579, 0.6453], ["N", 0.322, 0.2624, 0.9135], ["O", 0.1681, 0.5119, 0.7161], ["O", 0.949, 0.1275, 0.8336], ["Si", 0.2645, 0.2513, 0.8787], ["O", 0.222, 0.8121, 0.6259], ["N", 0.8071, 0.5232, 0.7782], ["Si", 0.0285, 0.6633, 0.9375], ["O", 0.7414, 0.7364, 0.6651], ["O", 0.0461, 0.0397, 0.9666], ["Si", 0.1392, 0.2989, 0.6549], ["Si", 0.6533, 0.8033, 0.6771], ["O", 0.1405, 0.3003, 0.6221], ["O", 0.2515, 0.0465, 0.6397], ["Si", 0.795, 0.9882, 0.6338], ["Si", 0.7389, 0.5834, 0.9177], ["O", 0.8567, 0.3253, 0.814], ["O", 0.4492, 0.077, 0.8289], ["N", 0.3956, 0.7682, 0.9029], ["N", 0.1428, 0.7374, 0.9121], ["O", 0.9505, 0.4147, 0.7497], ["Si", 0.6983, 0.1877, 0.9514], ["O", 0.2171, 0.0108, 0.8064], ["O", 0.738, 0.8851, 0.969], ["O", 0.5679, 0.7842, 0.7974], ["O", 0.34, 0.9128, 0.7704], ["O", 0.464, 0.0885, 0.725], ["Si", 0.3373, 0.3707, 0.8235], ["Si", 0.8194, 0.6036, 0.8068], ["O", 0.7547, 0.8835, 0.7584], ["O", 0.4799, 0.5239, 0.6249], ["O", 0.3777, 0.0178, 0.9172], ["O", 0.6116, 0.7806, 0.9224], ["N", 0.8769, 0.3016, 0.8678], ["Si", 0.0653, 0.9085, 0.7921], ["Si", 0.2033, 0.8168, 0.7523], ["O", 0.0373, 0.5323, 0.6222], ["O", 0.8235, 0.5204, 0.8364], ["O", 0.5827, 0.622, 0.7588]]}, "structure_after_r2scan": {"lattice_angstrom": [[9.567, 5.524, 0.0], [-9.567, 5.524, 0.0], [0.0, 0.0, 47.896]], "sites_fractional": [["Ga", 0.9958, 0.4979, 0.5849], ["Ga", 0.1658, 0.8291, 0.5851], ["Ga", 0.9889, 0.9955, 0.5881], ["Ga", 0.1605, 0.329, 0.5854], ["Ga", 0.3328, 0.6623, 0.5833], ["Ga", 0.3298, 0.1639, 0.5814], ["Ga", 0.4977, 0.5002, 0.5874], ["Ga", 0.6638, 0.8317, 0.5833], ["Ga", 0.5005, 0.0017, 0.5849], ["Ga", 0.6664, 0.3321, 0.5895], ["Ga", 0.8341, 0.6638, 0.589], ["Ga", 0.8283, 0.1639, 0.586], ["N", 0.167, 0.6658, 0.5715], ["N", 0.3282, 0.9967, 0.5717], ["N", 0.1602, 0.1598, 0.573], ["N", 0.3293, 0.4946, 0.572], ["N", 0.4944, 0.8315, 0.5715], ["N", 0.4966, 0.3328, 0.5737], ["N", 0.6673, 0.6633, 0.5734], ["N", 0.8313, 0.0002, 0.5708], ["N", 0.665, 0.1669, 0.5721], ["N", 0.8314, 0.5002, 0.5728], ["N", 0.0004, 0.8336, 0.5742], ["N", 0.9954, 0.3307, 0.5724], ["Ga", 0.1664, 0.6664, 0.5311], ["Ga", 0.3326, 0.9987, 0.5309], ["Ga", 0.1643, 0.165, 0.5317], ["Ga", 0.3331, 0.4988, 0.5315], ["Ga", 0.4995, 0.8336, 0.5311], ["Ga", 0.5016, 0.3347, 0.5322], ["Ga", 0.6677, 0.6658, 0.5324], ["Ga", 0.8337, 0.001, 0.5312], ["Ga", 0.6674, 0.1678, 0.532], ["Ga", 0.8326, 0.5002, 0.5325], ["Ga", 0.9993, 0.8333, 0.5327], ["Ga", 0.9986, 0.3327, 0.5318], ["N", 0.0, 0.5, 0.5182], ["N", 0.1667, 0.8333, 0.5182], ["N", 0.0, 0.0, 0.5182], ["N", 0.1667, 0.3333, 0.5182], ["N", 0.3333, 0.6667, 0.5182], ["N", 0.3333, 0.1667, 0.5182], ["N", 0.5, 0.5, 0.5182], ["N", 0.6667, 0.8333, 0.5182], ["N", 0.5, 0.0, 0.5182], ["N", 0.6667, 0.3333, 0.5182], ["N", 0.8333, 0.6667, 0.5182], ["N", 0.8333, 0.1667, 0.5182], ["Ga", 0.0, 0.5, 0.4773], ["Ga", 0.1667, 0.8333, 0.4773], ["Ga", 0.0, 0.0, 0.4773], ["Ga", 0.1667, 0.3333, 0.4773], ["Ga", 0.3333, 0.6667, 0.4773], ["Ga", 0.3333, 0.1667, 0.4773], ["Ga", 0.5, 0.5, 0.4773], ["Ga", 0.6667, 0.8333, 0.4773], ["Ga", 0.5, 0.0, 0.4773], ["Ga", 0.6667, 0.3333, 0.4773], ["Ga", 0.8333, 0.6667, 0.4773], ["Ga", 0.8333, 0.1667, 0.4773], ["N", 0.1667, 0.6667, 0.464], ["N", 0.3333, 1.0, 0.464], ["N", 0.1667, 0.1667, 0.464], ["N", 0.3333, 0.5, 0.464], ["N", 0.5, 0.8333, 0.464], ["N", 0.5, 0.3333, 0.464], ["N", 0.6667, 0.6667, 0.464], ["N", 0.8333, 1.0, 0.464], ["N", 0.6667, 0.1667, 0.464], ["N", 0.8333, 0.5, 0.464], ["N", 0.0, 0.8333, 0.464], ["N", 1.0, 0.3333, 0.464], ["Ga", 0.1667, 0.6667, 0.4231], ["Ga", 0.3333, 1.0, 0.4231], ["Ga", 0.1667, 0.1667, 0.4231], ["Ga", 0.3333, 0.5, 0.4231], ["Ga", 0.5, 0.8333, 0.4231], ["Ga", 0.5, 0.3333, 0.4231], ["Ga", 0.6667, 0.6667, 0.4231], ["Ga", 0.8333, 1.0, 0.4231], ["Ga", 0.6667, 0.1667, 0.4231], ["Ga", 0.8333, 0.5, 0.4231], ["Ga", 0.0, 0.8333, 0.4231], ["Ga", 1.0, 0.3333, 0.4231], ["N", 0.0, 0.5, 0.4098], ["N", 0.1667, 0.8333, 0.4098], ["N", 0.0, 0.0, 0.4098], ["N", 0.1667, 0.3333, 0.4098], ["N", 0.3333, 0.6667, 0.4098], ["N", 0.3333, 0.1667, 0.4098], ["N", 0.5, 0.5, 0.4098], ["N", 0.6667, 0.8333, 0.4098], ["N", 0.5, 0.0, 0.4098], ["N", 0.6667, 0.3333, 0.4098], ["N", 0.8333, 0.6667, 0.4098], ["N", 0.8333, 0.1667, 0.4098], ["Ga", 0.0, 0.5, 0.3689], ["Ga", 0.1667, 0.8333, 0.3689], ["Ga", 0.0, 0.0, 0.3689], ["Ga", 0.1667, 0.3333, 0.3689], ["Ga", 0.3333, 0.6667, 0.3689], ["Ga", 0.3333, 0.1667, 0.3689], ["Ga", 0.5, 0.5, 0.3689], ["Ga", 0.6667, 0.8333, 0.3689], ["Ga", 0.5, 0.0, 0.3689], ["Ga", 0.6667, 0.3333, 0.3689], ["Ga", 0.8333, 0.6667, 0.3689], ["Ga", 0.8333, 0.1667, 0.3689], ["N", 0.1667, 0.6667, 0.3555], ["N", 0.3333, 1.0, 0.3555], ["N", 0.1667, 0.1667, 0.3555], ["N", 0.3333, 0.5, 0.3555], ["N", 0.5, 0.8333, 0.3555], ["N", 0.5, 0.3333, 0.3555], ["N", 0.6667, 0.6667, 0.3555], ["N", 0.8333, 1.0, 0.3555], ["N", 0.6667, 0.1667, 0.3555], ["N", 0.8333, 0.5, 0.3555], ["N", 0.0, 0.8333, 0.3555], ["N", 1.0, 0.3333, 0.3555], ["H", 0.3333, 1.0, 0.3342], ["H", 0.1667, 0.1667, 0.3342], ["H", 0.3333, 0.5, 0.3342], ["H", 0.5, 0.8333, 0.3342], ["H", 0.6667, 0.6667, 0.3342], ["H", 0.6667, 0.1667, 0.3342], ["H", 0.8333, 0.5, 0.3342], ["H", 0.0, 0.8333, 0.3342], ["H", 1.0, 0.3333, 0.3342], ["Ga", 0.0073, 0.506, 0.9973], ["Ga", 0.1617, 0.8344, 0.0014], ["Ga", 0.9989, 0.0058, 0.0018], ["Ga", 0.1715, 0.3363, 0.0059], ["Ga", 0.3443, 0.6737, 0.9975], ["Ga", 0.3371, 0.1678, 0.9967], ["Ga", 0.4936, 0.4902, 0.9979], ["Ga", 0.6717, 0.8407, 0.0024], ["Ga", 0.5092, 0.0062, 0.9984], ["Ga", 0.669, 0.3299, 0.9993], ["Ga", 0.8295, 0.6676, 0.0019], ["Ga", 0.8362, 0.1695, 0.0013], ["N", 0.1745, 0.6729, 0.0119], ["N", 0.3339, 0.9984, 0.0119], ["N", 0.1746, 0.1713, 0.0139], ["N", 0.3369, 0.5054, 0.0132], ["N", 0.5037, 0.8377, 0.0134], ["N", 0.5025, 0.3306, 0.0128], ["N", 0.6602, 0.6609, 0.0125], ["N", 0.8391, 0.0084, 0.0162], ["N", 0.6702, 0.1691, 0.0154], ["N", 0.8384, 0.5043, 0.0115], ["N", 0.996, 0.834, 0.0141], ["N", 0.0062, 0.3417, 0.0131], ["Ga", 0.1684, 0.6674, 0.0534], ["Ga", 0.3347, 0.0005, 0.0533], ["Ga", 0.1688, 0.1666, 0.0547], ["Ga", 0.3356, 0.5026, 0.0544], ["Ga", 0.5, 0.8347, 0.0539], ["Ga", 0.5003, 0.3323, 0.0533], ["Ga", 0.6648, 0.6651, 0.054], ["Ga", 0.8341, 0.0017, 0.0555], ["Ga", 0.6664, 0.1665, 0.0547], ["Ga", 0.8336, 0.4995, 0.0535], ["Ga", 0.9995, 0.8335, 0.0549], ["Ga", 0.9993, 0.3343, 0.0544], ["N", 0.0, 0.5, 0.0676], ["N", 0.1667, 0.8333, 0.0676], ["N", 0.0, 0.0, 0.0676], ["N", 0.1667, 0.3333, 0.0676], ["N", 0.3333, 0.6667, 0.0676], ["N", 0.3333, 0.1667, 0.0676], ["N", 0.5, 0.5, 0.0676], ["N", 0.6667, 0.8333, 0.0676], ["N", 0.5, 0.0, 0.0676], ["N", 0.6667, 0.3333, 0.0676], ["N", 0.8333, 0.6667, 0.0676], ["N", 0.8333, 0.1667, 0.0676], ["Ga", 0.0, 0.5, 0.1084], ["Ga", 0.1667, 0.8333, 0.1084], ["Ga", 0.0, 0.0, 0.1084], ["Ga", 0.1667, 0.3333, 0.1084], ["Ga", 0.3333, 0.6667, 0.1084], ["Ga", 0.3333, 0.1667, 0.1084], ["Ga", 0.5, 0.5, 0.1084], ["Ga", 0.6667, 0.8333, 0.1084], ["Ga", 0.5, 0.0, 0.1084], ["Ga", 0.6667, 0.3333, 0.1084], ["Ga", 0.8333, 0.6667, 0.1084], ["Ga", 0.8333, 0.1667, 0.1084], ["N", 0.1667, 0.6667, 0.1218], ["N", 0.3333, 1.0, 0.1218], ["N", 0.1667, 0.1667, 0.1218], ["N", 0.3333, 0.5, 0.1218], ["N", 0.5, 0.8333, 0.1218], ["N", 0.5, 0.3333, 0.1218], ["N", 0.6667, 0.6667, 0.1218], ["N", 0.8333, 1.0, 0.1218], ["N", 0.6667, 0.1667, 0.1218], ["N", 0.8333, 0.5, 0.1218], ["N", 0.0, 0.8333, 0.1218], ["N", 1.0, 0.3333, 0.1218], ["Ga", 0.1667, 0.6667, 0.1627], ["Ga", 0.3333, 1.0, 0.1627], ["Ga", 0.1667, 0.1667, 0.1627], ["Ga", 0.3333, 0.5, 0.1627], ["Ga", 0.5, 0.8333, 0.1627], ["Ga", 0.5, 0.3333, 0.1627], ["Ga", 0.6667, 0.6667, 0.1627], ["Ga", 0.8333, 1.0, 0.1627], ["Ga", 0.6667, 0.1667, 0.1627], ["Ga", 0.8333, 0.5, 0.1627], ["Ga", 0.0, 0.8333, 0.1627], ["Ga", 1.0, 0.3333, 0.1627], ["N", 0.0, 0.5, 0.176], ["N", 0.1667, 0.8333, 0.176], ["N", 0.0, 0.0, 0.176], ["N", 0.1667, 0.3333, 0.176], ["N", 0.3333, 0.6667, 0.176], ["N", 0.3333, 0.1667, 0.176], ["N", 0.5, 0.5, 0.176], ["N", 0.6667, 0.8333, 0.176], ["N", 0.5, 0.0, 0.176], ["N", 0.6667, 0.3333, 0.176], ["N", 0.8333, 0.6667, 0.176], ["N", 0.8333, 0.1667, 0.176], ["Ga", 0.0, 0.5, 0.2169], ["Ga", 0.1667, 0.8333, 0.2169], ["Ga", 0.0, 0.0, 0.2169], ["Ga", 0.1667, 0.3333, 0.2169], ["Ga", 0.3333, 0.6667, 0.2169], ["Ga", 0.3333, 0.1667, 0.2169], ["Ga", 0.5, 0.5, 0.2169], ["Ga", 0.6667, 0.8333, 0.2169], ["Ga", 0.5, 0.0, 0.2169], ["Ga", 0.6667, 0.3333, 0.2169], ["Ga", 0.8333, 0.6667, 0.2169], ["Ga", 0.8333, 0.1667, 0.2169], ["N", 0.1667, 0.6667, 0.2303], ["N", 0.3333, 1.0, 0.2303], ["N", 0.1667, 0.1667, 0.2303], ["N", 0.3333, 0.5, 0.2303], ["N", 0.5, 0.8333, 0.2303], ["N", 0.5, 0.3333, 0.2303], ["N", 0.6667, 0.6667, 0.2303], ["N", 0.8333, 1.0, 0.2303], ["N", 0.6667, 0.1667, 0.2303], ["N", 0.8333, 0.5, 0.2303], ["N", 0.0, 0.8333, 0.2303], ["N", 1.0, 0.3333, 0.2303], ["H", 0.3333, 1.0, 0.2516], ["H", 0.1667, 0.1667, 0.2516], ["H", 0.3333, 0.5, 0.2516], ["H", 0.5, 0.8333, 0.2516], ["H", 0.6667, 0.6667, 0.2516], ["H", 0.6667, 0.1667, 0.2516], ["H", 0.8333, 0.5, 0.2516], ["H", 0.0, 0.8333, 0.2516], ["H", 1.0, 0.3333, 0.2516], ["Si", 0.8715, 0.7175, 0.6577], ["O", 0.2389, 0.8345, 0.7203], ["Si", 0.744, 0.7936, 0.9416], ["O", 0.9992, 0.6159, 0.7191], ["Si", 0.1635, 0.4853, 0.6827], ["O", 0.573, 0.1146, 0.8744], ["O", 0.9621, 0.2072, 0.7809], ["O", 0.749, 0.6398, 0.8919], ["O", 0.0369, 0.7852, 0.9588], ["O", 0.088, 0.1926, 0.8802], ["O", 0.8454, 0.1935, 0.9641], ["O", 0.1101, 0.1454, 0.6676], ["Si", 0.7276, 0.1564, 0.8855], ["O", 0.8765, 0.5512, 0.9258], ["O", 0.7409, 0.4222, 0.7252], ["Si", 0.31, 0.096, 0.9278], ["Si", 0.3459, 0.9642, 0.6423], ["Ba", 0.1505, 0.482, 0.8941], ["O", 0.8404, 0.5866, 0.6787], ["Si", 0.0318, 0.922, 0.9427], ["O", 0.8103, 0.1349, 0.6243], ["O", 0.6349, 0.7769, 0.7112], ["O", 0.3102, 0.889, 0.8705], ["O", 0.6926, 0.627, 0.8119], ["O", 0.0841, 0.8452, 0.7628], ["Ba", 0.0103, 0.7506, 0.8675], ["O", 0.4939, 0.7089, 0.6654], ["Si", 0.6577, 0.9146, 0.7782], ["O", 0.1585, 0.6435, 0.7601], ["O", 0.3129, 0.1227, 0.8679], ["O", 0.5783, 0.9637, 0.7567], ["N", 0.3383, 0.3844, 0.8588], ["Si", 0.8207, 0.2073, 0.7903], ["Si", 0.3363, 0.9762, 0.7025], ["O", 0.5689, 0.0281, 0.9624], ["O", 0.7273, 0.2377, 0.7682], ["Si", 0.7993, 0.3996, 0.7561], ["N", 0.4047, 0.9593, 0.6732], ["O", 0.4021, 0.6805, 0.9614], ["O", 0.0025, 0.0013, 0.7918], ["Si", 0.8416, 0.581, 0.7126], ["O", 0.0129, 0.8605, 0.668], ["O", 0.9296, 0.9782, 0.6246], ["O", 0.4745, 0.03, 0.6209], ["Si", 0.4346, 0.4011, 0.9307], ["O", 0.1861, 0.2721, 0.8093], ["N", 0.2808, 0.4494, 0.6663], ["Si", 0.568, 0.6253, 0.7926], ["O", 0.4249, 0.511, 0.8078], ["O", 0.8907, 0.8707, 0.9249], ["O", 0.1699, 0.624, 0.6689], ["Si", 0.3836, 0.1179, 0.8058], ["O", 0.8068, 0.695, 0.7264], ["Ba", 0.56, 0.6662, 0.8656], ["O", 0.7283, 0.6415, 0.9501], ["O", 0.1473, 0.9868, 0.9191], ["Si", 0.1449, 0.0196, 0.6678], ["O", 0.7421, 0.9633, 0.6677], ["Si", 0.3084, 0.8396, 0.9037], ["Si", 0.9108, 0.4188, 0.8421], ["Si", 0.4736, 0.0277, 0.7571], ["O", 0.4157, 0.4062, 0.9643], ["O", 0.5856, 0.4195, 0.922], ["O", 0.671, 0.3407, 0.6258], ["O", 0.414, 0.2709, 0.8149], ["Si", 0.0697, 0.5375, 0.7355], ["O", 0.7245, 0.0439, 0.8002], ["Si", 0.447, 0.6896, 0.929], ["O", 0.0561, 0.5532, 0.9607], ["O", 0.7899, 0.0455, 0.8808], ["O", 0.8805, 0.6823, 0.6257], ["O", 0.6536, 0.8568, 0.6199], ["Si", 0.6974, 0.7391, 0.7383], ["O", 0.6812, 0.3055, 0.9625], ["Si", 0.9379, 0.1608, 0.865], ["O", 0.3389, 0.1189, 0.9607], ["Si", 0.1757, 0.6459, 0.6358], ["O", 0.4698, 0.1448, 0.7772], ["O", 0.0296, 0.3346, 0.6717], ["O", 0.7226, 0.1876, 0.918], ["Si", 0.414, 0.0528, 0.8619], ["O", 0.4104, 0.5275, 0.9184], ["O", 0.9644, 0.7585, 0.8119], ["Si", 0.0297, 0.1499, 0.8036], ["O", 0.3151, 0.6354, 0.6241], ["Ba", 0.6907, 0.2185, 0.664], ["O", 0.0626, 0.5401, 0.8511], ["O", 0.2357, 0.0438, 0.696], ["Si", 0.4043, 0.576, 0.6454], ["N", 0.3227, 0.2491, 0.9138], ["O", 0.1687, 0.505, 0.7157], ["O", 0.9489, 0.1131, 0.8339], ["Si", 0.2684, 0.24, 0.8789], ["O", 0.2197, 0.8072, 0.6257], ["N", 0.8192, 0.5212, 0.7777], ["Si", 0.0336, 0.6522, 0.9387], ["O", 0.736, 0.7313, 0.6638], ["O", 0.0515, 0.0318, 0.966], ["Si", 0.1371, 0.2919, 0.6549], ["Si", 0.6509, 0.7977, 0.6776], ["O", 0.1372, 0.2901, 0.622], ["O", 0.2466, 0.0393, 0.6403], ["Si", 0.7907, 0.9841, 0.6342], ["Si", 0.7361, 0.5596, 0.9204], ["O", 0.8735, 0.323, 0.8145], ["O", 0.4499, 0.0635, 0.8293], ["N", 0.3884, 0.7455, 0.9035], ["N", 0.1408, 0.7255, 0.9125], ["O", 0.9432, 0.3967, 0.7471], ["Si", 0.7003, 0.1762, 0.9514], ["O", 0.2175, 0.998, 0.8073], ["O", 0.7558, 0.8752, 0.9692], ["O", 0.5723, 0.7748, 0.7979], ["O", 0.3375, 0.8932, 0.7705], ["O", 0.46, 0.0721, 0.7255], ["Si", 0.3393, 0.3592, 0.8239], ["Si", 0.8234, 0.593, 0.807], ["O", 0.7568, 0.8767, 0.7587], ["O", 0.4793, 0.5232, 0.6245], ["O", 0.3796, 0.0024, 0.9175], ["O", 0.6165, 0.7744, 0.923], ["N", 0.8755, 0.2854, 0.868], ["Si", 0.0661, 0.8981, 0.7929], ["Si", 0.1986, 0.802, 0.7528], ["O", 0.0372, 0.5284, 0.6218], ["O", 0.8266, 0.5095, 0.8366], ["O", 0.5835, 0.6136, 0.759]]}, "definitions": "The barrier for holes is the channel's valence edge less the insulator's, and that for electrons is the insulator's conduction edge less the channel's. By our own rule, the glass's valence edge passes over one filled level for every 20 anions, which in oxides usually puts it 0.2 to 0.7 eV under the highest, and with nitrogen can put it further. Its conduction edge passes over up to as many empty levels that are spread over fewer than ten atoms.", "run_times": ["r²SCAN and HSE06 on the channel's crystal (4 atoms): 11 s on 16 vCPUs (Intel Xeon).", "melt, quench and vibrations of the glass with PET-MAD, 6 runs (115 atoms): 1,349 to 2,740 s each on 4 vCPUs (AMD EPYC, Intel Xeon).", "r²SCAN relaxation of the glass in the DFT code, 6 runs (115 atoms): 161 to 673 s each on 16 vCPUs (Intel Xeon).", "levels of the glass in the DFT code, once with HSE06 and twice with dielectric-dependent PBE0, 6 runs (115 atoms): 286 to 429 s each on 16 vCPUs (Intel Xeon).", "melt and quench of the insulator on the channel with PET-MAD, 10 runs (295 atoms): 573 to 3,715 s each on 16 vCPUs (AMD EPYC, Intel Xeon).", "r²SCAN relaxation of the stack in the DFT code, 10 runs (385 atoms): 445 to 1,154 s each on 16 vCPUs (Intel Xeon)."]}